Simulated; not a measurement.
{"formula": "PdCrO4", "space_group": "I4_1md", "property": "Bader charges", "method": {"name": "r²SCAN, with Bader's analysis of the density", "program": "our DFT code", "known_error": "In our tests on over 100 crystals, our DFT code's and VASP's mean charges of an element differed by 0.01 e in the median, and by about 0.3 e at most, in perchlorates, where our DFT code's match a calculation with all the electrons."}, "notes": ["Sites are numbered by element in the order of the structure's list, and are given only where an element's atoms differ by 0.05 e or more.", "A Bader charge is not an oxidation state: in a salt it's usually smaller, and in an alloy it also counts how the atoms share the space.", "Our own script averages the atoms' charges, and gives any maximum of the density on a bond between two like atoms of a non-metal or metalloid to those atoms.", "Electrons between the atoms, as in an electride, count as an atom's unless the density has a maximum there.", "The remaining notes are on the crystal's structure and ground state.", "Without a U, r²SCAN can turn an insulating oxide or halide with moments into a metal.", "r²SCAN can give a metal moments that are too large, or that the real one lacks, and can choose the wrong order."], "caution": "The crystal's structure or ground state is in some doubt; see the notes after the results.", "values": {"mean_charges_e": {"Pd": 1.61, "Cr": 2.09, "O": -0.92}, "charges_of_unlike_sites_e": {"O1": -0.96, "O2": -0.89}, "mean_basin_volumes_Å3": {"Pd": 10.6, "Cr": 6.8, "O": 10.6}}, "structure": {"cell": {"a": 6.316, "c": 6.012}, "sites": [["Pd", "4a", 0, 0, 0], ["Cr", "4a", 0, 0, 0.4937], ["O", "8b", 0, 0.3005, 0.5061], ["O", "8b", 0, 0.3096, 0.9893]], "relaxed_in": "r²SCAN", "starting_structure": "a calculated one from the Alexandria database"}, "ground_state": {"method": "r²SCAN", "program": "our DFT code", "energy_above_hull_meV_per_atom": 33, "magnetic_order": "ferromagnetic"}, "notes_on_the_results": {"notes": ["The remaining notes are on the crystal's structure and ground state.", "Another structure of this formula, one built by analogy with a form of NiCrO₄, in space group Cmcm, lies 11 meV per atom below the crystal."]}, "run_times": {"this_property": ["Our DFT code, r²SCAN single point with Bader charges (12 atoms, 768 k-points, spin-polarised): 31 s on 16 vCPUs (AMD EPYC)."]}}